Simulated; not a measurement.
{"formula": "Ra2SrSe3", "space_group": "P-3m1", "property": "point defect", "of": {"defect": "interstitial Ra"}, "method": {"name": "HSE06 supercell at one k-point, with the atoms held where r²SCAN+rVV10 left them after a search in PBEsol, and corrected for its size", "program": "VASP 6.6.1, with our DFT code for the band gap and the permittivities, and pydefect 0.10.1 for the correction", "known_error": "This sort of defect wasn't checked systematically, but donors' levels deeper than 0.1 eV were 0.3 eV from measured ones on average, and anion vacancies' 0.5 eV."}, "notes": ["Charges from +2 to −2 were calculated, in a supercell of 54 atoms whose images lie 14.0 Å apart. There, at one mean-value k-point, away from Γ, VASP relaxed ten defect structures with PBEsol, and then, with r²SCAN+rVV10, the best at each charge that the defect held. A relaxation stops, often at its first step in the second functional, once it is predicted to gain under 4 meV more in the first or 8 meV in the second, and that gain is counted. One that runs out of steps may have up to 50 meV left. The size correction (after Kumagai and Oba) uses a static permittivity of 11.4 to 11.6 by axis.", "Each charge's spin was chosen at a k-point that splits degenerate levels, and in PBEsol unless another came close there, so a higher one may be the true one. Only its likeliest places were calculated, so a lower one may have been missed. Only the nearest neighbours are listed, so longer bonds may be left out.", "The remaining notes are on the crystal's structure and ground state.", "Nearly all the compounds of Ra from which the hull is built are copies of like elements' compounds, so a missing competing phase is likelier than usual.", "The gap in r²SCAN+rVV10 is typically 20 to 30% too narrow, by our tests.", "With spin–orbit coupling a gap in r²SCAN+rVV10 is usually too narrow, so it needn't be nearer the real one than the gap without."], "caution": "Some of these results are doubtful; see the notes after them.", "values": {"host_band_gap_eV": 2.96, "stable_charges": [2, 1, 0], "transition_levels": [{"charges": "+2/+1", "above_valence_band_eV": null, "below_conduction_band_eV": null}, {"charges": "+1/0", "above_valence_band_eV": null, "below_conduction_band_eV": null}]}, "structure": {"cell": {"a": 4.67, "c": 11.512}, "sites": [["Ra", "2d", "1/3", "2/3", 0.3243], ["Sr", "1a", 0, 0, 0], ["Se", "1b", 0, 0, 0.5], ["Se", "2d", "1/3", "2/3", 0.8514]], "relaxed_in": "r²SCAN+rVV10", "starting_structure": "a guess, made by putting other elements into another crystal's structure, with its cell estimated from like compounds, by learned potentials and a fit to DFT's volumes"}, "ground_state": {"method": "r²SCAN+rVV10", "program": "our DFT code", "energy_above_hull_meV_per_atom": 22, "magnetic_order": "none"}, "notes_on_the_results": {"notes": ["VASP then ran HSE06 on four of the defect's structures and on the perfect cell, with the atoms held. Those are the states that were stable in r²SCAN or might become so, and the hybrid hasn't tested any other charge. The valence-band top is the perfect cell's highest level, moved by r²SCAN's step from its k-point to the true top, and the gap of 3.0 eV is HSE06's by our DFT code. These values leave out spin–orbit coupling, which narrows the ground state's gap by 0.14 eV.", "A carrier is widely spread in the hybrid. In so small a cell its exchange with itself and the size correction then make its level too deep, so that isn't settled.", "As the Fermi level rises through the gap, the defect's charge goes from +2 to +1, then 0. (+2/+1) isn't settled, and came out 2.55 eV above the valence-band top and 0.41 eV below the conduction-band bottom. (+1/0) isn't settled, and came out 2.81 eV above the valence-band top and 0.15 eV below the conduction-band bottom. No negative state was found to be stable in the gap (though the crossing (0/−1) lies only 0.12 eV inside the conduction band).", "Counting from the valence-band top, the study from r²SCAN+rVV10's energies, in the same gap, has (+2/+1) at 2.60 eV; (+1/0) at 2.71 eV.", "At a charge of +2, it has 4 Se at 3.00 to 3.09 Å and 4 Ra at 3.42 to 3.46 Å. At a charge of +1, with one unpaired electron and 32% of the atoms' spin on three Ra, it has 4 Se at 3.03 to 3.12 Å and 4 Ra at 3.38 to 3.41 Å. At a charge of 0, with two unpaired electrons and 32% of the atoms' spin on three Ra, it has 4 Se at 3.05 to 3.14 Å and 4 Ra at 3.35 to 3.38 Å.", "At a charge of +1 and 0 a carrier has a wide orbital, which in so small a cell gains up to 0.07 eV too much by exchange with itself, so it may be bound that much less.", "In r²SCAN another spin lay about as low at a charge of 0. The hybrid wasn't run with that spin, so such a charge may be more stable than it seems here.", "HSE06 often makes so wide a gap too narrow, by a few tenths of an eV or, in the widest, by over 2 eV, so levels may lie further from one edge or both than is given, and one just inside the true gap may be missed."]}, "run_times": {"this_property": ["Our DFT code, r²SCAN single point, 2 runs (6 atoms): 9 s (50 k-points) and 15 s (243 k-points) on 4 vCPUs (Intel Xeon).", "Our DFT code, r²SCAN single point with band energies, 3 runs (6 atoms): from 8 s (72 k-points, bands at 4 k-points) to 17 s (50 k-points, bands at 52 k-points) on 4 vCPUs (Intel Xeon), summing to 38 s.", "Our DFT code, HSE06 single point with band energies (6 atoms, 50 k-points, bands at 1 k-point): 1.7 min on 16 vCPUs (Intel Xeon).", "Our DFT code, r²SCAN DFPT Γ-point phonons, permittivity and Born charges with their ground state (6 atoms, 72 k-points, 72-point k-mesh for the field's response in a reduced basis, 400-point k-mesh for the sum of the electric susceptibility): 3.1 min on 16 vCPUs (Intel Xeon).", "pydefect, finite-size charge corrections, 14 runs: 2 to 3 s each on 4 vCPUs (AMD EPYC), summing to 36 s.", "Its runs, timed or not, include those on the perfect crystal, and the semilocal search for the defect's structures."]}}